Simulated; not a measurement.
{"formula": "C13H13ClN2OS", "space_group": "P-1", "property": "relaxed structure and formation energy", "method": {"name": "r²SCAN+rVV10", "program": "dft", "known_error": "On molecular and organic crystals with hydrogen in our tests, none with a Hubbard U, it put 14 formation energies 0.1 eV per atom below their measured enthalpies, and made volumes 5% too small, on average. Its competing phases and elements may have used any of our builds. Put on one zero, their energies agreed within 0.13 meV per atom in nine of ten, but about one magnetic run in fifty ended in another state."}, "notes": ["The hull is built from a list of measured and predicted phases of these elements, in the same method. Most of those were relaxed by a learned potential and then loosely by DFT, which in a few left the potential's cell as it was.", "The formation energy leaves out zero-point energy, which matters with so much hydrogen, and in our tests those of compounds rich in N–H bonds lay 0.06 to 0.19 eV per atom below their measured enthalpies.", "The cohesive energy is relative to free atoms, and not to free molecules.", "An organic compound can lie far above the hull and still keep, since its bonds change only over high barriers.", "The groups are judged by their atoms' distances, and leave out bonds to metals.", "A label such as C1 counts that element's sites, in the structure's order.", "The formation energy is relative to graphite, H₂ molecules, O₂ molecules, N₂ molecules, orthorhombic S₈ and Cl₂ molecules.", "Our list of phases has no other structure of this formula, so none was compared.", "In a crystal of molecules, the gap in r²SCAN+rVV10 was typically 35 to 45% narrower than by G₀W₀ in our tests."], "structure": {"cell": {"a": 7.221, "b": 8.055, "c": 12.473, "alpha": 73.33, "beta": 88.93, "gamma": 70.34}, "sites": [["C", "2i", -0.007, 0.112, 0.111], ["C", "2i", 0.0723, 0.982, 0.2141], ["C", "2i", 0.1174, 0.1797, 0.0391], ["C", "2i", 0.1903, 0.6281, 0.6933], ["C", "2i", 0.2741, 0.9173, 0.2452], ["C", "2i", 0.3486, 0.4879, 0.3168], ["C", "2i", 0.3191, 0.1181, 0.0684], ["C", "2i", 0.3194, 0.2262, 0.5828], ["C", "2i", 0.3264, 0.4663, 0.6622], ["C", "2i", 0.3591, 0.7699, 0.3568], ["C", "2i", 0.4225, 0.3214, 0.2754], ["C", "2i", 0.3965, 0.9858, 0.1709], ["C", "2i", 0.4727, 0.5864, 0.3377], ["H", "2i", 0.0234, 0.0708, 0.7285], ["H", "2i", 0.039, 0.6312, 0.6872], ["H", "2i", 0.1635, 0.84, 0.914], ["H", "2i", 0.0816, 0.4008, 0.6337], ["H", "2i", 0.229, 0.6206, 0.779], ["H", "2i", 0.2363, 0.7562, 0.4068], ["H", "2i", 0.1956, 0.7585, 0.6379], ["H", "2i", 0.2985, 0.2781, 0.2648], ["H", "2i", 0.4162, 0.9245, 0.4559], ["H", "2i", 0.4137, 0.1725, 0.0111], ["H", "2i", 0.4844, 0.3545, 0.1946], ["H", "2i", 0.4454, 0.0627, 0.8071], ["H", "2i", 0.538, 0.2063, 0.3333], ["O", "2i", 0.171, 0.5472, 0.3313], ["N", "2i", 0.2311, 0.3633, 0.6306], ["N", "2i", 0.4863, 0.8225, 0.4202], ["S", "2i", 0.1824, 0.1316, 0.5289], ["Cl", "2i", 0.0204, 0.3402, 0.9096]], "relaxed_in": "r²SCAN+rVV10", "before_relaxation": {"source": "a measured one from the Crystallography Open Database", "space_group": "P-1", "cell": {"a": 7.239, "b": 8.23, "c": 12.904, "alpha": 73.37, "beta": 89.37, "gamma": 72.61}, "sites": [["C", "2i", 0.0095, 0.1201, 0.1132], ["C", "2i", 0.0777, 0.9951, 0.2145], ["C", "2i", 0.136, 0.1762, 0.0464], ["C", "2i", 0.2137, 0.6154, 0.6774], ["C", "2i", 0.2733, 0.9234, 0.2449], ["C", "2i", 0.3251, 0.5061, 0.3157], ["C", "2i", 0.3321, 0.1118, 0.0741], ["C", "2i", 0.3335, 0.2129, 0.5856], ["C", "2i", 0.3491, 0.451, 0.6583], ["C", "2i", 0.3486, 0.781, 0.3534], ["C", "2i", 0.3904, 0.3497, 0.2717], ["C", "2i", 0.3999, 0.9851, 0.1744], ["C", "2i", 0.4546, 0.6023, 0.3372], ["H", "2i", 0.0104, 0.0401, 0.738], ["H", "2i", 0.0821, 0.624, 0.6592], ["H", "2i", 0.1229, 0.8357, 0.9078], ["H", "2i", 0.133, 0.369, 0.639], ["H", "2i", 0.2291, 0.6091, 0.7524], ["H", "2i", 0.2368, 0.7685, 0.3949], ["H", "2i", 0.243, 0.7185, 0.6328], ["H", "2i", 0.2806, 0.3132, 0.2591], ["H", "2i", 0.41, 0.915, 0.448], ["H", "2i", 0.4181, 0.1518, 0.0269], ["H", "2i", 0.448, 0.3829, 0.2047], ["H", "2i", 0.4674, 0.059, 0.8056], ["H", "2i", 0.4842, 0.2528, 0.3232], ["O", "2i", 0.1554, 0.5586, 0.3317], ["N", "2i", 0.2505, 0.346, 0.6299], ["N", "2i", 0.4758, 0.8326, 0.4163], ["S", "2i", 0.1954, 0.1162, 0.5351], ["Cl", "2i", 0.0516, 0.3292, 0.9186]]}}, "values": {"formation_energy_eV_per_atom": -0.12, "energy_above_hull_meV_per_atom": 219, "cohesive_energy_eV_per_atom": 4.88, "band_gap_eV": 2.75, "gap_is_direct": false, "least_direct_gap_eV": 2.81, "density_g_per_cm3": 1.43, "volume_Å3_per_atom": 10.52, "magnetic_order": "none", "covalent_groups_of_non_metals_per_formula_unit": {"C13H13ClN2OS": 1}, "dimensions_of_bonding": 0, "is_polar": false, "nearest_neighbours_Å": {"H–N": 1.02, "C–H": 1.08, "C–O": 1.24, "C–N": 1.33, "C–C": 1.37, "C–S": 1.68, "C–Cl": 1.73}, "neighbours": {"C1, C2, C7 and C12": "1 H at 1.08 to 1.09 Å and 2 C at 1.39 to 1.40 Å (C–C–C 119 to 121°)", "C3": "2 C at 1.39 Å (121° apart) and 1 Cl at 1.73 Å", "C4 and C11": "3 H at 1.09 Å and 1 C at 1.49 to 1.50 Å", "C5 and C13": "3 C at 1.37 to 1.52 Å", "C6": "1 O at 1.24 Å and 2 C at 1.45 and 1.50 Å", "C8": "2 N at 1.33 and 1.37 Å (116° apart) and 1 S at 1.68 Å", "C9": "2 C at 1.37 and 1.49 Å and 1 N at 1.38 Å", "C10": "1 H at 1.09 Å, 1 N at 1.46 Å and 2 C at 1.51 and 1.52 Å", "H1, H2, H3, H5, H6, H7, H8, H10, H11, H12 and H13": "1 C at 1.08 to 1.09 Å", "H4": "1 N at 1.02 Å, facing 1 O at 1.80 Å (N–H···O 169°)", "H9": "1 N at 1.03 Å, facing 1 S at 2.32 Å (N–H···S 164°)", "O": "1 C at 1.24 Å", "N1 and N2": "1 H at 1.02 to 1.03 Å and 2 C at 1.33 to 1.46 Å (C–N–C 124 to 125°)", "S": "1 C at 1.68 Å", "Cl": "1 C at 1.73 Å"}, "lowest_mixture_of_other_formulas": [{"formula": "C", "share_of_atoms": 0.395}, {"formula": "NH4Cl", "space_group": "P-43m", "share_of_atoms": 0.194, "formation_energy_eV_per_atom": -0.706, "structure_is_from": "the Materials Project"}, {"formula": "(NH4)2S", "space_group": "Fm-3m", "share_of_atoms": 0.133, "formation_energy_eV_per_atom": -0.377, "structure_is_from": "OQMD"}, {"formula": "CH4", "space_group": "I-43m", "share_of_atoms": 0.121, "formation_energy_eV_per_atom": -0.258, "structure_is_from": "the Materials Project"}, {"formula": "H2O", "space_group": "R-3", "share_of_atoms": 0.097, "formation_energy_eV_per_atom": -1.067, "structure_is_from": "the Materials Project"}, {"formula": "(NH4)2S5", "space_group": "P2_1/c", "share_of_atoms": 0.06, "formation_energy_eV_per_atom": -0.3, "structure_is_from": "the Materials Project"}], "energy_above_that_mixture_meV_per_atom": 219}, "measured": ["Measured at 295 K: a = 7.239 Å, b = 8.230 Å, c = 12.904 Å, α = 73.37°, β = 89.37° and γ = 72.61° (Anuradha et al., Acta Crystallographica E, 2009; COD 2221088). The relaxed volume is 6.9% smaller. In the measured cell, the relaxed fractional coordinates put every atom but H within 0.29 Å of its measured place, and every H within 0.48 Å. A measured place of H is often rough, above all where it was found with X-rays, which hardly see H and put it too near the atom that it is bonded to. One C atom's 2 nearest C in the measured crystal lie at a mean of 1.36 Å, and in the relaxed one the same atoms lie at a mean of 1.39 Å. One C atom's nearest O in the measured crystal lies at 1.21 Å, and in the relaxed one those two lie 1.24 Å apart. Either the calculation or the measurement may be at fault, since published coordinates are often much less sure than the cell."], "notes_on_the_results": {"notes": ["DFT reaches this structure both by itself and after a learned potential has taken the relaxation's first steps. No distortion of lower symmetry was looked for, except any that an order of spins or orbitals brings, so the crystal may be unstable against one.", "Its volume ends 7% smaller than in the measured structure from which it began. The calculation leaves out thermal and zero-point expansion.", "The strongest bonds, judged by their lengths, form separate C₁₃H₁₃ON₂SCl groups, and the shortest contact between those is H–O at 1.80 Å. Between atoms other than H it is O–N at 2.81 Å.", "No moments survive from a start with parallel spins.", "The band gap is indirect, from a point near k = (0.22, 0.45, 0.64) to the zone-boundary point k = (0.5, 0, 0). The least direct gap lies at a point near k = (0.33, 0.47, 0.33). Here k is in the reciprocal axes of the conventional cell."]}, "run_times": {"relaxation_and_ground_state": ["The learned potential PET-MAD, first guess at the structure, which DFT may not use (62 atoms): 42 s on 4 vCPUs (AMD EPYC).", "r²SCAN+rVV10 single point, 2 runs (62 atoms, 18 k-points, spin-polarised): 17 to 22 s each on 16 vCPUs (AMD EPYC).", "r²SCAN+rVV10 relaxation, 4 runs (62 atoms): from 19 s (12 k-points, 7 steps) to 54 s (18 k-points, 16 steps) on 16 vCPUs, summing to 2.1 min.", "r²SCAN+rVV10 single point with band energies, 3 runs (62 atoms, 18 k-points): from 17 s (bands at 30 k-points) to 23 s (bands at 96 k-points) on 16 vCPUs (AMD EPYC), summing to 58 s.", "Together these used 63 vCPU-minutes."]}}